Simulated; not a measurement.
{"formula": "SnO2", "space_group": "Pa-3", "property": "point defect", "of": {"defect": "Al on Sn's site"}, "method": {"name": "r²SCAN supercell at one k-point, searched from several starting structures in PBEsol, relaxed in VASP, given its energies by single points in our DFT code, corrected for its size, and set against HSE06's band edges", "program": "VASP 6.6.1 for the supercells' structures, with our DFT code for their energies, our DFT code for the band edges and the permittivity, and pydefect 0.10.1 for the correction", "known_error": "Twenty-four acceptors' levels were 0.26 eV from measured ones on average, and mostly too deep; formation energies were 0.5 eV off for Schottky and Frenkel pairs, nearly all in halides, and a like calculation of neutral oxygen vacancies was 0.8 eV off. All those tests but the oxygen vacancies' had VASP's energies for the supercells, and not our DFT code's. The cells weren't relaxed again in our DFT code, which would usually change the energies only slightly."}, "notes": ["O₂ is taken as no richer than at 1000 K and 1 bar, and all else is at 0 K.", "The remaining notes are on the crystal's structure and ground state.", "The gap of an oxide of Zn, Cd, In or tetravalent Sn in r²SCAN is often half the real one."], "caution": "Some of these results are doubtful; see the notes after them.", "values": {"host_band_gap_eV": 2.57, "stable_charges": null, "transition_levels": [{"charges": "+2/+1", "above_valence_band_eV": null, "below_conduction_band_eV": null}, {"charges": "+1/-1", "above_valence_band_eV": null, "below_conduction_band_eV": null}], "formation_energy_with_fermi_level_at_valence_band_top_eV": {"+2": null, "+1": null, "0": 2.72, "-1": 3.74}, "formation_energy_with_fermi_level_in_mid_gap_eV": null, "growth_for_these_energies": {"favours_the_defect": "most", "chemical_potentials_from_elements_at_0_K_eV": {"Al": -6.62, "Sn": -3.11}, "in_equilibrium_with": ["O₂ gas at 1000 K and 1 bar", "solid Al₂O₃ from the Materials Project"]}, "unpaired_electrons": {"+2": null, "+1": null, "-1": 0}}, "structure": {"cell": {"a": 5.101}, "sites": [["Sn", "4a", 0, 0, 0], ["O", "8c", 0.3397, 0.3397, 0.3397]], "relaxed_in": "r²SCAN", "starting_structure": "a calculated one from the Materials Project"}, "ground_state": {"method": "r²SCAN", "program": "our DFT code", "energy_above_hull_meV_per_atom": 99, "magnetic_order": "none"}, "notes_on_the_results": {"notes": ["Charges from +3 to −1 were calculated, in a supercell of 96 atoms whose images lie 10.2 Å apart. There, at one mean-value k-point, away from Γ, VASP relaxed 17 defect structures with PBEsol, and then, with r²SCAN, the best at each charge that the defect held. A relaxation stops, often at its first step in the second functional, once it is predicted to gain under 4 meV more in the first or 8 meV in the second, and that gain is counted. One that runs out of steps may have up to 50 meV left. The size correction (after Kumagai and Oba) uses a static permittivity of 21.", "Aligned by the mean electrostatic potential, HSE06's valence-band top lies 0.85 eV below r²SCAN's, and its conduction-band bottom 0.09 eV above r²SCAN's, whose gap is 1.62 eV with the supercell's settings. These values leave out spin–orbit coupling, which hardly changes the ground state's gap. Unless it is said below, a deep level stays put while those edges move, so its depth changes by that edge's shift.", "The formation energies and levels are from single points in our DFT code with r²SCAN, at the same k-point, on the structures that VASP relaxed: the perfect cell's and the defect's at charges of +3, +2, +1, 0 and −1, and also as the trapped hole distorts it. The elements' energies are our DFT code's too, as the chemical potentials are. The structures, the spins, the orbitals that decide which states count and the relaxation that follows a capture are VASP's. So are r²SCAN's own gap and band edges above.", "It isn't clear whether one of its orbitals shifts with a band edge from r²SCAN to HSE06, which leaves its level (+3/+2) unsettled.", "At a charge of −1, it has 6 O at 1.97 Å, where Sn had 6 O at 2.08 Å. At a charge of +1, it has 6 O at 1.83 to 2.26 Å, where Sn had 6 O at 2.08 Å, and lies 0.3 Å off the site, and one O atom has moved 1.1 Å off its site, and two O have formed a bond of 1.51 Å. At a charge of +2, with one unpaired electron and 70% of the atoms' spin on two O, it has 5 O at 1.80 to 2.04 Å, where Sn had 6 O at 2.08 Å (of which 1 O is now 2.32 Å away), and lies 0.4 Å off the site, and one O atom has moved 1.1 Å off its site, and two O have formed a bond of 1.46 Å. At a charge of +3, it has 6 O at 1.82 to 2.12 Å, where Sn had 6 O at 2.08 Å, and lies 0.3 Å off the site, and one O atom has moved 1.0 Å off its site, and two O have formed a bond of 1.47 Å.", "The following capture's numbers are only for information, and aren't settled, since its level may in truth be shallow. At a charge of 0 the defect can capture an electron from the conduction-band bottom, which frees 1.55 eV. The atoms then move, and give 0.42 eV to phonons, so the emission peaks at 1.13 eV. Of that relaxation, 0.29 eV is the correction for the cell's size, mostly for the ions' polarisation beyond it. The motion and its forces are only those within the cell. By the forces that set off that motion, the phonons' mean energy is 63 meV, and so the Huang–Rhys factor is 6.6. That makes the band 0.38 eV wide at half its height in the cold, and 0.42 eV at 300 K. The two states' parabolas cross 0.76 eV up, which is the classical barrier to capture without light. Any error in HSE06's gap passes into these energies. This capture is at the level (0/−1), 1.02 eV above the valence-band top and 1.55 eV below the conduction-band bottom. That isn't among the levels above, since the state at a charge of 0 misses being stable by 0.05 eV where it comes nearest. In that state, with one unpaired electron and 57% of the atoms' spin on six O, it has 6 O at 1.97 Å, where Sn had 6 O at 2.08 Å. Stiff modes rule the phonons' mean energy, so the Huang–Rhys factor is a lower bound. In our tests in GaN, this method's emission peaks were 0.15 to 0.9 eV too low.", "The energy at a charge of +3 turns on whether one of its orbitals shifts with a band edge from r²SCAN to HSE06, so neither that nor its levels are settled. Whether a charge more positive than +2 is stable isn't known, since that turns on an energy that this method can't give.", "This Al has no valence electron left to give once the defect's charge is −1, so at +1 and +3 the further holes are on the host's atoms. Only the nearest neighbours are listed, so longer bonds may be left out. HSE06 often makes so wide a gap too narrow, by a few tenths of an eV or, in the widest, by over 2 eV, so levels may lie further from one edge or both than is given, and one just inside the true gap may be missed. The edges' error also passes into the formation energies of charged states, and of those with a shallow or localised carrier.", "With two or more holes, this defect may have a lower structure than the search found, since two O atoms can then bond, and not every pair was tried. So the values that this is likeliest to change aren't given, and the others are for the structures that were found.", "The remaining notes are on the crystal's structure and ground state.", "The crystal lies 99 meV per atom above another structure of this formula, one from the Materials Project in space group P4_2/mnm."]}, "run_times": {"this_property": ["Our DFT code, r²SCAN single point (12 atoms, 5×5×5 k-mesh): 7 s on 4 vCPUs (Intel Xeon).", "Our DFT code, HSE06 single point with band energies (12 atoms, 5×5×5 k-mesh, bands at 1 k-point): 22 s on 16 vCPUs (Intel Xeon).", "Our DFT code, r²SCAN single point with band energies (12 atoms, 128 k-points, bands at 4 k-points): 6 s on 4 vCPUs (Intel Xeon).", "Our DFT code, r²SCAN DFPT Γ-point phonons, permittivity and Born charges with their ground state (12 atoms, 108 k-points, further k-points of its own for the field's response): 27 s on 16 vCPUs (AMD EPYC).", "pydefect, finite-size charge corrections, 26 runs: 2 to 4 s each on 4 vCPUs, summing to 67 s.", "Our DFT code, r²SCAN single point, 7 runs (96 atoms, 1 k-point): from 9 s to 3.5 min (spin-polarised) on 4 vCPUs, summing to 12 min.", "Our DFT code, r²SCAN single point with band energies (12 atoms, 128 k-points, bands at 18 k-points): 15 s on 4 vCPUs (Intel Xeon).", "Its runs, timed or not, include those on the perfect crystal, and any on an element, but not those behind its hull of competing phases."]}}